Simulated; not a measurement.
{"formula": "Cu2SnP", "space_group": "Pmmn", "property": "electric field gradients and quadrupole couplings", "method": {"name": "r²SCAN", "program": "dft", "known_error": "In our tests on 74 crystals, 83 quadrupole couplings of various elements lay typically 10% from the measured ones, and within 25% four times in five, though small ones can be far off."}, "notes": ["The gradients are for atoms at rest. Vzz is the tensor's principal value of largest size. A coupling is the size of eQVzz/h, for the isotope's tabulated quadrupole moment Q (Stone, IAEA, INDC(NDS)-0833, 2021).", "Spin–orbit coupling is left out, which can move the gradients at and beside Sn. In our tests it moved some heavy elements' by next to nothing, and Bi's in Bi₂Se₃ by over half.", "The remaining notes are on the crystal's structure and ground state.", "r²SCAN puts grey tin, the reference for Sn, about 0.1 eV per atom too far below white tin, the metal (against the real difference in Mehl et al., arXiv:2010.07168). So a metal's formation energy can be about 0.1 eV too high for each Sn atom, as our fit to measured intermetallics also finds, with a wide scatter. That changes its energy above the hull only where elemental Sn is a competing phase."], "caution": "Some of these results are doubtful; see the notes after them.", "structure": {"origin_choice": 2, "cell": {"a": 3.897, "b": 4.98, "c": 6.723}, "sites": [["Cu", "4e", 0.25, 0.0033, 0.2003], ["Sn", "2a", 0.25, 0.25, 0.5843], ["P", "2b", 0.25, 0.75, 0.8995]], "relaxed_in": "r²SCAN", "starting_structure": "a calculated one from the Alexandria database"}, "values": {"sites": {"Cu": {"Vzz_1e21_V_per_m2": 2.2, "asymmetry": 0.96, "Vzz_axis": "at 37° to its shortest bond (to P)", "isotope": "63Cu", "quadrupole_coupling_size_MHz": 11.7, "highest_NQR_line_MHz": 6.71}, "Sn": {"Vzz_1e21_V_per_m2": 6.42, "asymmetry": 0.67}, "P": {"Vzz_1e21_V_per_m2": -2.09, "asymmetry": 0.02}}}, "ground_state": {"method": "r²SCAN", "program": "dft", "energy_above_hull_meV_per_atom": 110, "magnetic_order": "none"}, "notes_on_the_results": {"notes": ["By Löwdin's projections, Cu's d orbitals hold 9.68 electrons, and dxy + dx²−y² − (dxz + dyz)/2 − dz² is 0.00, with z along the axis of Vzz. These counts move charge from anions to cations, so they compare only between sites with like neighbours, and to about 0.03 electron. A positive imbalance makes Vzz more positive, but uneven p orbitals, which aren't counted, often outweigh it.", "At Sn and P, a coarser mesh of k-points may change the gradient by up to a quarter, or by 0.04 × 10²¹ V/m² where it is small.", "Where the asymmetry is near 1, Vzz's sign and axis say little."]}, "run_times": {"this_property": ["r²SCAN single point with electric field gradients, 2 runs (8 atoms): 14 s (1,386 k-points) and 21 s (2,970 k-points) on 16 vCPUs (AMD EPYC).", "r²SCAN single point (8 atoms, 630 k-points): 28 s on 4 vCPUs (AMD EPYC).", "Together these used 11 vCPU-minutes."]}}